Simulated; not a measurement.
{"formula": "PrErS3", "space_group": "P2_1/m", "property": "effective masses", "method": {"name": "r²SCAN without spin–orbit coupling or phonons, as the bare bands' conductivity masses, averaged over each edge's carriers at 300 K", "program": "Our DFT code and BoltzTraP2 26.3.1", "known_error": "We have no test with 4f electrons in the core, and in our tests against HSE06 with spin–orbit coupling, r²SCAN's mean masses were 8% off for the electrons of 12 semiconductors and 13% off for the holes of nine, which were mostly too light."}, "notes": ["A carrier's mass is the harmonic mean over directions.", "The distance to the next band is the least at one k-point, among the states within 0.1 eV of the edge.", "Real 4f levels, which are left out, can lie within the gap, and then take the place of a band edge.", "The remaining notes are on the crystal's structure and ground state.", "Pr and Er are calculated as trivalent, with their 4f electrons held in the core, so those moments and levels are left out. Their PAW files are pslibrary's, regenerated with an added f projector that was set by agreement with VASP."], "structure": {"cell": {"a": 11.05, "b": 3.969, "c": 21.555, "beta": 101.4}, "sites": [["Pr", "2e", 0.0894, 0.25, 0.3636], ["Pr", "2e", 0.2014, 0.25, 0.037], ["Pr", "2e", 0.3075, 0.25, 0.2334], ["Pr", "2e", 0.6958, 0.25, 0.2662], ["Er", "2e", 0.0305, 0.25, 0.8511], ["Er", "2e", 0.1804, 0.25, 0.5458], ["Er", "2e", 0.4466, 0.25, 0.9165], ["Er", "2e", 0.5225, 0.25, 0.5874], ["S", "2e", 0.0362, 0.25, 0.229], ["S", "2e", 0.1262, 0.25, 0.6628], ["S", "2e", 0.2545, 0.25, 0.8237], ["S", "2e", 0.3641, 0.25, 0.4645], ["S", "2e", 0.454, 0.25, 0.1345], ["S", "2e", 0.495, 0.25, 0.7194], ["S", "2e", 0.6431, 0.25, 0.014], ["S", "2e", 0.6576, 0.25, 0.4016], ["S", "2e", 0.7481, 0.25, 0.6729], ["S", "2e", 0.796, 0.25, 0.8649], ["S", "2e", 0.915, 0.25, 0.5365], ["S", "2e", 0.9418, 0.25, 0.0558]], "relaxed_in": "r²SCAN", "starting_structure": "a calculated one from the Materials Project"}, "values": {"electron_mass_mₑ": 0.46, "electron_masses_by_direction_mₑ": {"along b": 0.34, "at 18° from a": 0.53, "at 18° from the normal to the ab plane": 0.58}, "electron_density_of_states_mass_mₑ": 0.45, "effective_density_of_conduction_states_at_300_K_per_cm3": 7.5e+18, "conduction_bottom_at": "Γ", "distance_to_the_next_conduction_band_eV": 0.21, "hole_mass_mₑ": 0.81, "hole_masses_by_direction_mₑ": {"at 15° from the normal to the bc plane": 0.43, "along b": 1.3, "at 15° from c": 1.6}, "hole_density_of_states_mass_mₑ": 0.84, "effective_density_of_valence_states_at_300_K_per_cm3": 1.9e+19, "valence_top_at": "Γ", "distance_to_the_next_valence_band_eV": 0.06}, "ground_state": {"method": "r²SCAN", "program": "our DFT code", "energy_above_hull_meV_per_atom": 0, "magnetic_order_without_4f_moments": "none"}, "notes_on_the_results": {"notes": ["The remaining notes are on the crystal's structure and ground state.", "At its size, the gap in r²SCAN is typically 20 to 40% too narrow, by our tests, and can be under half the real one."]}, "run_times": {"this_property": ["Our DFT code, r²SCAN single point with band energies, 6 runs (40 atoms, 24 k-points): from 23 s (bands at 25 k-points) to 2.0 min (bands at 320 k-points) on 16 vCPUs (AMD EPYC), summing to 6.7 min.", "BoltzTraP2, band interpolation and Boltzmann transport (40 atoms, 8 bands, 242 irreducible k-points): 11 s on 4 vCPUs (AMD EPYC).", "Together these used 1.8 vCPU-hours."]}}